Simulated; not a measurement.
{"formula": "CaAl2GeO6", "space_group": "C2/c", "property": "refractive index and optical absorption", "method": {"name": "r²SCAN by independent particles, moved to HSE06's gap, without excitons, local fields, phonons or spin–orbit coupling", "program": "dft", "known_error": "In our tests on 54 crystals with direct gaps over 1.2 eV, it missed the refractive index measured below the gap by 3% on average, while Abbe numbers were about a quarter too high, and absorption near the edge was often only half the measured."}, "notes": ["The remaining notes are on the crystal's structure and ground state.", "The gap in r²SCAN is typically 20 to 30% too narrow, by our tests."], "structure": {"cell": {"a": 8.641, "b": 10.691, "c": 5.872, "beta": 115.61}, "sites": [["Ca", "4e", 0, 0.1047, 0.25], ["Al", "8f", 0.1291, 0.4246, 0.1658], ["Ge", "4e", 0, 0.8055, 0.25], ["O", "8f", 0.0959, 0.2655, 0.0454], ["O", "8f", 0.1204, 0.4479, 0.4639], ["O", "8f", 0.1333, 0.0856, 0.6925]], "relaxed_in": "r²SCAN", "starting_structure": "a calculated one from the Alexandria database"}, "values": {"refractive_index_at_long_wavelengths": 1.67, "electronic_permittivity": 2.8, "refractive_index_at_589_nm": 1.69, "refractive_index_at_589_nm_by_polarisation": {"at 6° from a": 1.66, "along b": 1.68, "nearly perpendicular to the ab plane": 1.73}, "birefringence_at_long_wavelengths": 0.065, "birefringence_at_589_nm": 0.066, "abbe_number": 57, "onset_of_direct_absorption_at_1_per_μm_eV": 5.32, "onset_above_band_gap_eV": 0.08, "onset_of_direct_absorption_at_10_per_μm_eV": 6.79, "direct_absorption_at_589_nm_per_μm": 0, "efficiency_of_an_ideal_solar_cell_0.5_μm_thick_by_direct_absorption_percent": 0.0}, "ground_state": {"method": "r²SCAN", "program": "dft", "energy_above_hull_meV_per_atom": 84, "magnetic_order": "none"}, "notes_on_the_results": {"notes": ["Every transition is moved up by 1.12 eV, which makes the least direct gap 5.24 eV, as in HSE06. That is also its band gap.", "The transition across r²SCAN's least direct gap, at Γ, is allowed: its Kane energy 2|p|²/m is 1.29 eV, as a mean over polarisations.", "Some polarisation reaches 1 per μm at 5.25 eV, and at 6.22 eV all of them do, a spread of 0.97 eV. The first polarisation lies perpendicular to the bc plane and the last along b, 90° apart.", "Up to 12 eV, the mean ε₂, smoothed, has a peak of 2.3 at 9.0 eV.", "The onsets share the error of HSE06's gap. In our tests on crystals other than halides to which it gave 4 to 6 eV, HSE06 missed 14 measured band gaps by 0.4 eV on average, nearly always too narrow, and 28 edges of absorption by as much, either way."]}, "run_times": {"this_property": ["HSE06 single point with band energies (20 atoms, 24 k-points, bands at 5 k-points): 26 s on 16 vCPUs (AMD EPYC).", "r²SCAN single point with independent-particle optics, 2 runs (20 atoms, 80 k-points): 24 s (1 k-point for the optics, 44 empty bands) and 7.0 min (66 empty bands) on 4 vCPUs (AMD EPYC).", "Together these used 36 vCPU-minutes."]}}